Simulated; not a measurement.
{"formula": "YPd2Al", "space_group": "R-3m", "property": "Bader charges", "method": {"name": "r²SCAN, with Bader's analysis of the density", "program": "our DFT code", "known_error": "In our tests on over 100 crystals, our DFT code's and VASP's mean charges of an element differed by 0.01 e in the median, and by about 0.3 e at most, in perchlorates, where our DFT code's match a calculation with all the electrons."}, "notes": ["A Bader charge is not an oxidation state: in a salt it's usually smaller, and in an alloy it also counts how the atoms share the space.", "Our own script averages the atoms' charges, and gives any maximum of the density on a bond between two like atoms of a non-metal or metalloid to those atoms.", "Electrons between the atoms, as in an electride, count as an atom's unless the density has a maximum there."], "caution": "The crystal's structure or ground state is in some doubt; see the notes after the results.", "structure": {"cell": {"a": 4.38, "c": 13.603}, "sites": [["Y", "3a", 0, 0, 0], ["Pd", "6c", 0, 0, 0.2139], ["Al", "3b", 0, 0, 0.5]], "relaxed_in": "r²SCAN", "starting_structure": "a calculated one from the Alexandria database"}, "values": {"mean_charges_e": {"Y": 1.75, "Pd": -1.61, "Al": 1.46}, "mean_basin_volumes_Å3": {"Y": 15.2, "Pd": 25.1, "Al": 10.0}}, "ground_state": {"method": "r²SCAN", "program": "our DFT code", "energy_above_hull_meV_per_atom": 43, "magnetic_order": "none"}, "notes_on_the_results": {"notes": ["The remaining notes are on the crystal's structure and ground state.", "The crystal lies 43 meV per atom above another structure of this formula, one from the Materials Project in space group P6_3/mmc."]}, "run_times": {"this_property": ["Our DFT code, r²SCAN single point with Bader charges (4 atoms, 2,700 k-points): 14 s on 4 vCPUs (Intel Xeon)."]}}